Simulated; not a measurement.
{"formula": "SrCr2F6", "space_group": "C2/m", "property": "electronic permittivity and Born charges", "method": {"name": "HSE06 perturbation theory, with the ions held, on the structure from r²SCAN+U (U = 1 eV on Cr), in its magnetic order", "program": "dft", "known_error": "In our tests of HSE06 on 15 magnetic insulators, beside four in which it gave no value or didn't finish, the electronic permittivity was typically 6% from the measured one, and no crystal's mean error was much over 10%, except in two compounds of Eu, whose values were 20 and 51% too high."}, "notes": ["The indices and the reflectance, at normal incidence, hold well below the gap and above the vibrations, and the polarisability is by Clausius and Mossotti's relation. A single permittivity is a mean over directions, and the single index and the reflectance follow from the mean electronic permittivity. The principal indices are listed lowest first, and the birefringence is their spread.", "Tensors have x along a and y in the plane of a and b, and a Born tensor is that of the atom at its site's listed position, with a row for each direction of the field. An element's sites are numbered in the structure's order.", "The structure's stability wasn't tested in HSE06.", "The remaining notes are on the crystal's structure and ground state.", "In our tests on five chlorides and bromides, the gap in r²SCAN with a U was up to 1.5 eV too narrow. We have tested no fluoride, whose gap may be several eV too narrow.", "r²SCAN+U can choose the wrong magnetic order, or give one to a crystal that really has none."], "caution": "The crystal's structure or ground state is in some doubt; see the notes after the results.", "values": {"electronic_permittivity": 2.16, "refractive_index": 1.47, "principal_refractive_indices": [1.444, 1.478, 1.482], "birefringence": 0.038, "reflectance_below_the_gap": 0.036, "electronic_polarisability_Å3_per_formula_unit": 9.19, "electronic_permittivity_tensor": [[2.18, 0, -0.02], [0, 2.2, 0], [-0.02, 0, 2.09]], "born_charges_e": [{"site": "Sr", "mean": 2.51, "tensor": [[2.35, 0, -0.02], [0, 2.5, 0], [-0.08, 0, 2.68]]}, {"site": "Cr", "mean": 2.08, "tensor": [[2.09, 0, 0.21], [0, 2.39, 0], [0.19, 0, 1.75]]}, {"site": "F1", "mean": -1.05, "tensor": [[-0.92, 0, -0.38], [0, -1.29, 0], [-0.39, 0, -0.93]]}, {"site": "F2", "mean": -1.14, "tensor": [[-1.17, 0.11, 0.09], [0.08, -1.17, 0.41], [0.12, 0.42, -1.08]]}]}, "structure": {"cell": {"a": 5.936, "b": 9.096, "c": 5.14, "beta": 94.42}, "sites": [["Sr", "2a", 0, 0, 0], ["Cr", "4h", 0, 0.3325, 0.5], ["F", "4i", 0.3561, 0, 0.2876], ["F", "8j", 0.1556, 0.1824, 0.7218]], "relaxed_in": "r²SCAN+U (U = 1 eV on Cr)", "starting_structure": "a calculated one from the Alexandria database"}, "ground_state": {"method": "r²SCAN+U", "program": "dft", "energy_above_hull_meV_per_atom": 71, "magnetic_order": "antiferromagnetic"}, "notes_on_the_results": {"notes": ["The remaining notes are on the crystal's structure and ground state.", "The lowest calculated mixture of competing phases rests on the fitted energy of Cr, with which that metal's compounds are usually off by 0.1 eV for each of its atoms, and seldom by over 0.3. Alloys and other metal-rich compounds of Cr are left out in r²SCAN+U, and one of them might lower the mixture."]}, "run_times": {"this_property": ["HSE06 single point (18 atoms, 18 k-points, spin-polarised): 3.3 min on 16 vCPUs (Intel Xeon).", "HSE06 DFPT permittivity and Born charges with their ground state (18 atoms, 18 k-points, further k-points of its own for the field's response, spin-polarised): 4.4 min on 32 vCPUs (Intel Xeon).", "Together these used 3.2 vCPU-hours."]}}